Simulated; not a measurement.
{"series": "Al(CH3)2* + CuI* → Al(CH3)2I* + Cu*, on the clean faces of conductors", "what_changes": "the face", "about": "These values are gathered from the members' own records, and the series may have further members that aren't given here. A pair of members is compared in the methods that have both. The methods disagree on it if two put it in opposite orders, each by more than any stated margin, and it's otherwise too close to tell if one is within that margin. Signs are counted likewise. A percentage is null where the mean size is within the margin. Agreement between methods doesn't show that they're right.", "quantities": [{"quantity": "the reaction's energy, in eV", "methods_and_checks": ["Plane-wave PAW DFT. rev-vdW-DF2 made the structures and vibrations, from starts that learned potentials proposed, and r²SCAN+rVV10, optB88-vdW and RPBE are single points on those structures. optB88-vdW is close kin to rev-vdW-DF2, so their agreement shows little, and RPBE has no dispersion, so it binds large fragments too weakly. A star marks what is adsorbed. Each fragment is alone in its cell on a clean face, where a film that grows is crowded and rough. Energies are electronic, with no zero-point energy unless they say so. Against 9 binding energies of H, O and small molecules on Ru, Rh and Ir, derived from measurements, the mean absolute error was 0.33 eV (29% of the mean size) in rev-vdW-DF2, 0.49 (43%) in r²SCAN+rVV10, 0.33 (29%) in optB88-vdW and 0.29 (25%) in RPBE. In rev-vdW-DF2, all of them were too strong. RPBE's error is mostly that of NH₃ and two alkanes, which it binds too weakly or not at all. In rev-vdW-DF2, 7 differences between them of over 0.2 eV (0.61 on average) were 25% off, and 100% had the right sign. So rev-vdW-DF2 missed our pass mark (0.2 eV and 25%, with differences under 50% off and 85% right in sign). Trends between faces are barely tested. No measured case had a halogen, a precursor or a large ligand, or was on Mo or a compound. In all 26 whole reactions that were checked against tabulated enthalpies (of metal halides, carbonyls and RuO₄), all four methods put the way from the gaseous precursor to the film too far uphill, by a mean 1.6 to 1.9 eV a molecule (47% to 57% of the mean size). Their spread doesn't show this error, and how it's shared among the steps is unknown."], "members": [{"member": "Cu(111)", "rev-vdW-DF2": -0.07, "r²SCAN+rVV10": -0.03, "optB88-vdW": -0.08, "RPBE": 0.0}, {"member": "η₂-CuAl(001)", "rev-vdW-DF2": 0.25, "r²SCAN+rVV10": 0.4, "optB88-vdW": 0.19, "RPBE": 0.27}, {"member": "θ-CuAl₂(001)", "note": "Cu* moves distant atoms of the slab by up to 0.63 Å, so its energy may include a change of the face itself.", "rev-vdW-DF2": 0.0, "r²SCAN+rVV10": -0.04, "optB88-vdW": -0.12, "RPBE": 0.06}, {"member": "θ-CuAl₂(101)", "rev-vdW-DF2": 0.05, "r²SCAN+rVV10": 0.08, "optB88-vdW": 0.05, "RPBE": 0.11}], "agreement": {"margin": 0.05, "all methods but RPBE": {"on_each_member's_sign": {"agree": 1, "disagree": 0, "too_close_to_tell": 3}, "on_each_pair's_order": {"agree": 4, "disagree": 0, "too_close_to_tell": 2}}, "all methods": {"on_each_member's_sign": {"agree": 1, "disagree": 1, "too_close_to_tell": 2}, "on_each_pair's_order": {"agree": 4, "disagree": 0, "too_close_to_tell": 2}}, "r²SCAN+rVV10 against rev-vdW-DF2": {"on_each_member's_sign": {"agree": 1, "disagree": 0, "too_close_to_tell": 3}, "on_each_pair's_order": {"agree": 4, "disagree": 0, "too_close_to_tell": 2}, "mean_difference": 0.045, "mean_absolute_difference_as_percent_of_the_mean_size": 70.3, "mean_absolute_difference_in_changes_between_members_as_percent_of_their_mean_size": 57.4}, "optB88-vdW against rev-vdW-DF2": {"on_each_member's_sign": {"agree": 2, "disagree": 0, "too_close_to_tell": 2}, "on_each_pair's_order": {"agree": 4, "disagree": 0, "too_close_to_tell": 2}, "mean_difference": -0.0475, "mean_absolute_difference_as_percent_of_the_mean_size": 51.4, "mean_absolute_difference_in_changes_between_members_as_percent_of_their_mean_size": 40.6}, "RPBE against rev-vdW-DF2": {"on_each_member's_sign": {"agree": 1, "disagree": 0, "too_close_to_tell": 3}, "on_each_pair's_order": {"agree": 5, "disagree": 0, "too_close_to_tell": 1}, "mean_difference": 0.0525, "mean_absolute_difference_as_percent_of_the_mean_size": 56.8, "mean_absolute_difference_in_changes_between_members_as_percent_of_their_mean_size": 14.9}}}, {"quantity": "the barrier, as the rise from the reactants to the highest of them, the top and the products, in eV", "methods_and_checks": ["Plane-wave PAW DFT. rev-vdW-DF2 made the structures and vibrations, from starts that learned potentials proposed, and r²SCAN+rVV10, optB88-vdW and RPBE are single points on those structures. optB88-vdW is close kin to rev-vdW-DF2, so their agreement shows little, and RPBE has no dispersion, so it binds large fragments too weakly. A star marks what is adsorbed. Each fragment is alone in its cell on a clean face, where a film that grows is crowded and rough. Energies are electronic, with no zero-point energy unless they say so. Against 15 barriers of small molecules on Ru, Rh, Ir and NiAl, derived from measurements (three are those of functionals that match molecular beams, one of them RPBE), the mean absolute error was 0.41 eV (46% of the mean size) in rev-vdW-DF2, 0.50 (55%) in r²SCAN+rVV10, 0.35 (39%) in optB88-vdW and 0.16 (18%) in RPBE. On average rev-vdW-DF2 put the 7 from the gas 0.56 eV (77%) too low, the 5 splittings on the surface 0.29 eV (31%) too low and the 3 recombinations 0.28 eV (22%) too high. In rev-vdW-DF2, 29 differences between them of over 0.2 eV (0.87 on average) were 58% off, and 86% had the right sign. So rev-vdW-DF2 missed our pass mark (0.2 eV and 25%, with differences under 50% off and 85% right in sign). RPBE met it. Trends between faces are barely tested. No measured case had a halogen, a precursor or a large ligand, or was on Mo or a silicide. In all 26 whole reactions that were checked against tabulated enthalpies (of metal halides, carbonyls and RuO₄), all four methods put the way from the gaseous precursor to the film too far uphill, by a mean 1.6 to 1.9 eV a molecule (47% to 57% of the mean size). Their spread doesn't show this error, and how it's shared among the steps is unknown."], "members": [{"member": "Cu(111)", "rev-vdW-DF2": 0.02, "r²SCAN+rVV10": 0.07, "optB88-vdW": 0.0, "RPBE": 0.15}, {"member": "η₂-CuAl(001)", "rev-vdW-DF2": 0.72, "r²SCAN+rVV10": 0.83, "optB88-vdW": 0.69, "RPBE": 0.74}, {"member": "θ-CuAl₂(001)", "note": "Cu* moves distant atoms of the slab by up to 0.63 Å, so its energy may include a change of the face itself.", "r²SCAN+rVV10": 0.77, "optB88-vdW": 0.61, "RPBE": 0.75}, {"member": "θ-CuAl₂(101)", "rev-vdW-DF2": 0.25, "r²SCAN+rVV10": 0.47, "optB88-vdW": 0.21, "RPBE": 0.31}]}]}